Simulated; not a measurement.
{"title": "Zn dissolved in NbC", "series": ["Guests in NbC, between the sites", "Guests in NbC, on the C site", "Guests in NbC, on the Nb site", "Zn in conducting carbides, between the sites", "Zn in conducting carbides, on a metal's site", "Zn in conducting carbides, on a non-metal's site"], "method": "Plane-wave PAW DFT in our DFT code, in a neutral periodic cell of the ideal crystal, of fixed size, at 0 K, with no zero-point energy or spin–orbit coupling. The learned potential PET-OMat-S 1.0 proposed starting structures, and gives none of the values. r²SCAN relaxed them with quicker settings: a 2×2×2 k-mesh, a smearing of 0.2 eV, coarser grids, larger cores for a host's late metals, and plane waves that fade out around 390 eV. r²SCAN's energies are single points at those structures, on a 5×5×5 mesh (interpolated from a coarser one) with that cutoff at 390 eV and a search for lower electronic and magnetic states, and are extrapolated from a smearing of 0.1 eV to none. PBEsol, RPBE and optB86b-vdW gave single points on the coarse mesh, with spin only where r²SCAN has moments and with those structures stretched to each one's own lattice, and take r²SCAN's correction for the mesh.", "definitions": "A solution energy is that of putting one guest atom in the crystal, and is positive where that costs energy. The guest comes from hexagonal close-packed Zn. A removed host atom goes to a reservoir at either of two limits. Each is where the host meets that pure element (body-centred cubic Nb; diamond) or, if that comes first, where the other element's vacancies cost nothing. Each method has its own limits, which are named as in r²SCAN. These are outer bounds, which ignore antisites, the host's other compounds and any that the guest would form. A relaxation volume is by how much the defect would swell a free crystal, from the cell's pressure. The strain energy is roughly what that swelling would take off the solution energy, and hasn't been taken off. A route's highest saddle includes the making of any vacancy, and so is its activation energy in equilibrium, along its easiest direction. Routes and sites that aren't listed aren't compared, and may be lower.", "known_errors": "These solution energies haven't been checked against measurements. Interstitials' barriers in compounds haven't been checked against measurements. In compounds, activation energies were on average 51% off the measured ones, and 9 of 10 were too high. That misses our mark for the values. In tests, a final mesh 1.6 times as dense moved 9 solution energies by 0.03 eV on average (0.9% of their size, and 0.06 eV at most). Cells of twice the size moved 15 solution energies by 0.05 eV on average (1.4% of their size, and 0.19 eV at most). VASP in our DFT code's place moved 9 solution energies by 0.01 eV on average (0.3% of their size, and 0.03 eV at most).", "doubts": ["Some of these results are doubtful; see the notes after them."], "host": {"name": "NbC", "structure": "rock salt", "space_group": "Fm-3m (225)", "r²SCAN lattice constants, Å": [4.482, 4.482, 4.482], "r²SCAN bulk modulus, GPa": 311, "supercell": "128 sites, at least 12.68 Å from their images", "formation energy, eV per atom": {"r²SCAN": -0.69, "PBEsol": -0.63, "RPBE": -0.61, "optB86b-vdW": -0.65}, "r²SCAN mean Bader charges, e": {"Nb": 1.85, "C": -1.85}, "r²SCAN chemical potentials, in eV from the pure elements'": {"Nb-rich (where C vacancies cost nothing)": {"Nb": -1.32, "C": -0.06}, "C-rich": {"Nb": -1.38, "C": 0.0}}}, "sites": {"on the Nb site": {"solution energy, eV": {"against pure Nb": {"r²SCAN": 3.83, "PBEsol": 4.13, "RPBE": 3.88, "optB86b-vdW": 4.0}, "Nb-rich (where C vacancies cost nothing)": {"r²SCAN": 2.5, "optB86b-vdW": 2.83}, "C-rich": {"r²SCAN": 2.44, "optB86b-vdW": 2.7}}, "agreement": "r²SCAN, PBEsol, RPBE and optB86b-vdW put its value against pure Nb from 3.83 to 4.13 eV, a spread of 8% of r²SCAN's value.", "in r²SCAN": {"guest's nearest atoms' distances, Å": {"C": [2.25, 2.25, 2.25, 2.29, 2.29, 2.29]}, "guest's Bader charge, e": 1.08, "guest's Bader volume, Å³": 8.9, "guest's moment, μB": 0.0, "relaxation volume, Å³": -0.7, "those distances in the perfect crystal, Å": {"C": [2.24, 2.24, 2.24, 2.24, 2.24, 2.24]}, "guest's distance from the site, Å": 0.04, "largest move of a host atom, Å": 0.05, "strain energy of the fixed cell, eV": 0.0, "atoms around the guest (x y z from it, Å)": "C 0.02 -2.25 0.02; C 0.02 0.02 -2.25; C -2.25 0.02 0.02; C 2.29 0.02 0.02; C 0.02 0.02 2.29; C 0.02 2.29 0.02; Nb 0.04 -2.21 -2.21; Nb -2.21 -2.21 0.04; Nb -2.21 0.04 -2.21; Nb 2.26 0.01 -2.19; Nb 0.01 -2.19 2.26; Nb 2.26 -2.19 0.01; Nb -2.19 2.26 0.01; Nb -2.19 0.01 2.26; Nb 0.01 2.26 -2.19; Nb 2.23 0.04 2.23; Nb 2.23 2.24 0.04; Nb 0.04 2.24 2.24"}}, "on the C site": {"solution energy, eV": {"against pure C": {"r²SCAN": 3.37, "PBEsol": 3.12, "RPBE": 3.25, "optB86b-vdW": 3.19}, "Nb-rich (where C vacancies cost nothing)": {"r²SCAN": 3.31, "optB86b-vdW": 3.07}, "C-rich": {"r²SCAN": 3.37, "optB86b-vdW": 3.19}}, "agreement": "r²SCAN, PBEsol, RPBE and optB86b-vdW put its value against pure C from 3.12 to 3.37 eV, a spread of 7% of r²SCAN's value.", "in r²SCAN": {"guest's nearest atoms' distances, Å": {"Nb": [2.44, 2.44, 2.44, 2.44, 2.44, 2.44]}, "guest's Bader charge, e": -0.73, "guest's Bader volume, Å³": 14.2, "guest's moment, μB": 0.0, "relaxation volume, Å³": 9.7, "those distances in the perfect crystal, Å": {"Nb": [2.24, 2.24, 2.24, 2.24, 2.24, 2.24]}, "guest's distance from the site, Å": 0.0, "largest move of a host atom, Å": 0.2, "strain energy of the fixed cell, eV": 0.06, "atoms around the guest (x y z from it, Å)": "Nb 0.00 2.44 0.00; Nb 0.00 0.00 -2.44; Nb 0.00 -0.01 2.44; Nb -2.44 0.00 0.00; Nb 2.44 -0.01 0.00; Nb 0.00 -2.44 0.01; C 2.25 2.25 0.00; C 0.00 2.24 2.25; C 0.00 2.25 -2.25; C -2.25 2.24 0.00; C -2.25 0.00 -2.25; C 0.00 -2.25 -2.25; C 2.25 0.00 2.25; C 2.25 0.00 -2.25; C -2.25 -2.25 0.00; C -2.25 0.00 2.25; C 0.00 -2.25 2.25; C 2.25 -2.25 0.00"}}, "added, as an interstitial": {"solution energy, eV": {"r²SCAN": 6.89, "PBEsol": 7.09, "RPBE": 7.09, "optB86b-vdW": 7.08}, "agreement": "r²SCAN, PBEsol, RPBE and optB86b-vdW put it from 6.89 to 7.09 eV, a spread of 3% of r²SCAN's value.", "in r²SCAN": {"form": "The guest lies off the sites, 1.93 Å from the nearest.", "guest's nearest atoms' distances, Å": {"C": [1.98, 1.98, 1.98, 1.98], "Nb": [2.33, 2.33, 2.33, 2.33]}, "guest's Bader charge, e": 0.49, "guest's Bader volume, Å³": 8.0, "guest's moment, μB": 0.0, "relaxation volume, Å³": 17.3, "atoms around the guest (x y z from it, Å)": "C -1.14 -1.14 -1.14; C 1.15 1.15 -1.14; C -1.14 1.15 1.15; C 1.15 -1.14 1.15; Nb 1.34 1.34 1.34; Nb -1.34 1.35 -1.34; Nb 1.35 -1.34 -1.34; Nb -1.34 -1.34 1.35", "strain energy of the fixed cell, eV": 0.2}}}, "compared": {"Nb-rich (where C vacancies cost nothing)": {"lowest of these sites": {"r²SCAN": "Nb site", "optB86b-vdW": "Nb site"}, "each route's highest saddle over the guest on its lowest site, eV": {"as an interstitial": {"r²SCAN": 6.59, "optB86b-vdW": 6.41}, "by Nb vacancies": {"r²SCAN": 7.41, "optB86b-vdW": 7.93}, "by C vacancies": {"r²SCAN": 3.44, "optB86b-vdW": 3.01}}, "lowest of these routes": {"r²SCAN": "by C vacancies", "optB86b-vdW": "by C vacancies"}}, "C-rich": {"lowest of these sites": {"r²SCAN": "Nb site", "optB86b-vdW": "Nb site"}, "each route's highest saddle over the guest on its lowest site, eV": {"as an interstitial": {"r²SCAN": 6.65, "optB86b-vdW": 6.54}, "by Nb vacancies": {"r²SCAN": 7.35, "optB86b-vdW": 7.8}, "by C vacancies": {"r²SCAN": 3.63, "optB86b-vdW": 3.38}}, "lowest of these routes": {"r²SCAN": "by C vacancies", "optB86b-vdW": "by C vacancies"}}}, "notes_on_the_results": {"doubts": ["In PBEsol and RPBE, unlike r²SCAN, this ideal crystal would gain by forming vacancies or its elements at any chemical potentials, so they have no values at the limits. In PBEsol that may come only from a slight distortion of the perfect supercell.", "The route as an interstitial has doubts, which its own record lists.", "The route by Nb vacancies has doubts, which its own record lists.", "The route by C vacancies has doubts, which its own record lists."]}, "run_times": ["r²SCAN relaxation of the perfect supercell, in our DFT code (128 atoms): 99 s on 16 vCPUs (AMD EPYC).", "r²SCAN single points at the full cutoff, on the fine mesh with a search for lower electronic states, and on the coarse mesh, in our DFT code (128 atoms): 658 s on 16 vCPUs (AMD EPYC).", "single points in PBEsol, RPBE, optB86b-vdW, in our DFT code (128 atoms): 96 s on 8 vCPUs (AMD EPYC).", "relaxations of a reference crystal or molecule in each functional, in our DFT code, 8 runs (1 to 8 atoms): 4 to 12 s each on 8 vCPUs (AMD EPYC).", "a search for single sites' forms with the learned potential PET-OMat-S 1.0, which only proposes structures, 2 runs (128 atoms): 62 to 82 s each on 4 vCPUs (AMD EPYC).", "r²SCAN relaxations of one site, in our DFT code, 2 runs (128 atoms): 83 to 186 s each on 8 vCPUs (AMD EPYC 9755).", "r²SCAN single points at the full cutoff, on the fine mesh with a search for lower electronic states, and on the coarse mesh, in our DFT code, 4 runs (128 to 129 atoms): 26 to 42 s each on one H100.", "single points in PBEsol, RPBE, optB86b-vdW, in our DFT code, 3 runs (128 to 129 atoms): 14 to 17 s each on one H100.", "a search for forms and paths with the learned potential PET-OMat-S 1.0, which only proposes structures (129 atoms): 908 s on 8 vCPUs (AMD EPYC).", "a stretch of the search for the lowest path, which is many r²SCAN relaxations and elastic bands, in our DFT code (129 atoms): 93 s on one H100."]}